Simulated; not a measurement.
{"formula": "Mg4TiRh5", "space_group": "P4/mmm", "property": "optical response and colour of a metal", "method": {"name": "r²SCAN", "program": "dft", "known_error": "In our tests on 21 metals, its reflectance near 633 nm missed the measured one by 4 percentage points in the median, but by 19 to 28 in copper, TiN and AuAl₂, and in an earlier test by 38 in VN."}, "notes": ["The spectrum is that of independent particles, without local fields or spin–orbit coupling. The free electrons' damping isn't calculated, but taken as 0.1 eV. The transitions between bands are smeared by 0.1 eV, and their lifetimes, which would smooth peaks and dips, are left out.", "A reflectance is a flat surface's at normal incidence, and the colour is that of its mirror reflection in daylight. They and ε are means over polarisations. The film is free-standing and has that mean ε, and the sunlight is AM1.5G. The sphere is far smaller than the wavelength, and a value for a range is a mean over photon energy.", "The lowest plasmon is taken as the first energy at which ε₁ rises through zero with an ε₂ under 2, or under 5 if that zero is sharp. The strongest peak of energy loss can lie far higher. Over 8 eV ε₁ often grazes zero, so the plasmon can be many eV wide, and another zero could have counted. Its energy hasn't been tested against measurement."], "values": {"unscreened_plasma_energy_of_free_electrons_eV": 5.18, "least_unscreened_plasma_energy_over_polarisations_eV": 4.58, "polarisation_of_plasmon_and_onset": "across c", "lowest_plasmon_eV": 14.58, "interband_onset_eV": null, "reflectance_percent": {"450 nm": 48, "550 nm": 50, "633 nm": 53, "650 nm": 54}, "permittivity_at_633_nm": {"ε1": -3.0, "ε2": 14}, "interband_ε2": {"0.5 eV": 69, "0.75 eV": 44, "1 eV": 29, "1.25 eV": 18, "1.5 eV": 16, "2 eV": 14, "3 eV": 13, "5 eV": 7.2}, "plasmonic_quality_−ε1/ε2_at_633_nm": 0.21, "colour_CIELAB": {"L*": 76, "a*": 0, "b*": 1, "C*": 1}, "sunlight_absorbed_by_an_opaque_piece_percent": 38, "daylight_through_a_10_nm_film_percent": 30, "width_of_hyperbolic_range_eV": 0.0, "absorption_of_a_small_sphere_in_water_um2_per_um3": {"400 to 700 nm": 18, "700 to 1350 nm": 6.3}, "mean_interband_ε2_from_800_to_2500_nm": 32}, "structure": {"cell": {"a": 3.088, "c": 15.438}, "sites": [["Mg", "2g", 0, 0, 0.2029], ["Mg", "2g", 0, 0, 0.4002], ["Ti", "1a", 0, 0, 0], ["Rh", "1d", 0.5, 0.5, 0.5], ["Rh", "2h", 0.5, 0.5, 0.0943], ["Rh", "2h", 0.5, 0.5, 0.2991]], "relaxed_in": "r²SCAN", "starting_structure": "a calculated one from the Open Quantum Materials Database"}, "ground_state": {"method": "r²SCAN", "program": "dft", "energy_above_hull_meV_per_atom": 24, "magnetic_order": "none"}, "notes_on_the_results": {"notes": ["The free electrons' plasma energy is 5.18 eV (5.5 across c and 4.6 along c). The plasmon is given for light polarised across c, where the crystal conducts best. That polarisation's ε₁ first rises through zero at 2.07 eV, but with an ε₂ of 13 that is too damped to count as a plasmon. The lowest zero that is sharp, or has little loss, is the plasmon at 14.58 eV. By axis, the lowest plasmons are: none under 8 eV (a zero at 2.07 eV is too damped) across c and 7.89 eV (a zero at 3.36 eV is too damped) along c.", "For light polarised across c, the ε₂ of the transitions between bands is already over 1 at 0.3 eV, the lowest energy that is looked at, so no onset is given. A clear window, in which it stays under 1 just above the plasmon, is looked for only where the plasmon lies under 5 eV.", "At 633 nm, depending on the polarisation, it reflects 50% across c and 58% along c, a contrast of 8 points.", "The absorption of a small sphere of it in water has no strong, clear peak between 0.5 and 5 eV, but rises to 74 μm² per μm³ by 5 eV. The sphere's plasmon needs ε₁ near −3.5 and a small ε₂.", "From 3.37 eV to 3.86 eV, ε₁ is negative for one polarisation and positive for another, and that is the widest of several such stretches. But to count as hyperbolic it has to be larger in size than ε₂ in both, and no such range is 0.05 eV wide. Within that stretch it comes nearest at 3.49 eV, where ε is −1.8 + 11i across c and 1.5 + 8.8i along c."]}, "run_times": {"this_property": ["r²SCAN single point with independent-particle optics (10 atoms, 392 k-points, 146 bands, k·p interpolation between the k-points): 75 s on 4 vCPUs (AMD EPYC)."]}}